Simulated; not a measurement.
{"formula": "MgSnP2", "space_group": "I-42d", "property": "self-trapping of a carrier as a small polaron", "of": {"carrier": "electron"}, "method": {"name": "r²SCAN supercell at one k-point, searched from several distortions in PBEsol, with the carrier's self-interaction avoided by taking its energy from an orbital of the distorted, neutral cell and its forces from a run with a twentieth of it, and corrected for the cell's size", "program": "VASP 6.6.1, with our DFT code for the permittivities, and pydefect 0.10.1 for the correction", "known_error": "In 34 cases in oxides and halides, of which only three were free holes, it agreed with measurement on whether a carrier traps itself."}, "notes": ["A starting distortion around a single atom was calculated for Sn, and for no other element.", "The values leave out spin–orbit coupling.", "The remaining notes are on the crystal's structure and ground state.", "The gap in r²SCAN is typically 20 to 30% too narrow, by our tests."], "values": {"trapping_energy_eV": 0.0}, "structure": {"cell": {"a": 5.901, "c": 11.496}, "sites": [["Mg", "4a", 0, 0, 0], ["Sn", "4b", 0, 0, 0.5], ["P", "8d", 0.2537, 0.25, 0.125]], "relaxed_in": "r²SCAN", "starting_structure": "a calculated one from the Materials Project"}, "ground_state": {"method": "r²SCAN", "program": "our DFT code", "energy_above_hull_meV_per_atom": 0, "magnetic_order": "none"}, "notes_on_the_results": {"notes": ["The supercell has 48 atoms, and its images lie 11.0 Å apart. In that cell, at one mean-value k-point, away from Γ, VASP relaxed two starting distortions with PBEsol, and then with r²SCAN the lowest that stayed localised and the likeliest that didn't. In r²SCAN, at that k-point, the undistorted cell's lowest empty orbital is 54% on Sn and 42% on P, counting only what lies within spheres about the atoms, which would miss much of it if it is s-like.", "No self-trapped electron was found. Held on a single Sn (one with 4 P neighbours), it costs 0.36 eV more than a free electron at the conduction-band bottom, and is on the verge of spreading out. So the trapping energy is given as 0. A large polaron, wider than the cell, isn't ruled out."]}, "run_times": {"this_property": ["Our DFT code, r²SCAN single point (8 atoms, 75 k-points): 9 s on 4 vCPUs (Intel Xeon Platinum 8488C).", "Our DFT code, r²SCAN DFPT Γ-point phonons, permittivity and Born charges with their ground state (8 atoms, 75 k-points, 7×7×7 k-mesh for the density and further k-points of its own for the field's response): 73 s on 4 vCPUs (Intel Xeon 6975P-C).", "pydefect, finite-size charge corrections, 4 runs: 2 s each on 4 vCPUs (Intel Xeon), summing to 8 s."]}}